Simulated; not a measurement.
{"series": "Ions by the loss of iPr-fmd from M(iPr-fmd)3, in the gas", "what_changes": "the central atom, M", "about": "These values are gathered from the members' own records, and the series may have further members that aren't given here. A pair of members is compared in the methods that have both. The methods disagree on it if two put it in opposite orders, each by more than any stated margin, and it's otherwise too close to tell if one is within that margin. Signs are counted likewise. A percentage is null where the mean size is within the margin. Agreement between methods doesn't show that they're right.", "quantities": [{"quantity": "the threshold at 0 K of dissociative attachment, with the electron on what is lost, in eV", "methods_and_checks": ["A threshold is the least energy that an electron has to bring for the parts at rest, with no barrier or resonance calculated, and a negative one means that the step gives out energy. Single points in PySCF, in a triple-zeta basis with diffuse functions (quadruple zeta for CCSD(T)), on ωB97X-D3(BJ) structures, with a shared spin–orbit shift and, unless the value is vertical, zero-point energy. A member may never have been made. Each ion has the lowest form that any start reached. Other isomers weren't searched for, and may lie lower. Thresholds of attachment aren't checked against measurements."], "members": [{"member": "e⁻ + Y(iPr-fmd)3 → Y(iPr-fmd)2 + iPr-fmd⁻", "ωB97M-V": 3.46, "PBE0-D3(BJ)": 3.25, "r²SCAN-D4": 3.1, "B2GP-PLYP-D3(BJ)": 3.47}, {"member": "e⁻ + La(iPr-fmd)3 → La(iPr-fmd)2 + iPr-fmd⁻", "ωB97M-V": 3.16, "PBE0-D3(BJ)": 2.98, "r²SCAN-D4": 2.79, "B2GP-PLYP-D3(BJ)": 3.19}], "agreement": {"margin": 0.05, "all methods": {"on_each_member's_sign": {"agree": 2, "disagree": 0}, "on_each_pair's_order": {"agree": 1, "disagree": 0}}, "PBE0-D3(BJ) against ωB97M-V": {"on_each_member's_sign": {"agree": 2, "disagree": 0}, "on_each_pair's_order": {"agree": 1, "disagree": 0}, "mean_difference": -0.195, "mean_absolute_difference_as_percent_of_the_mean_size": 5.9, "mean_absolute_difference_in_changes_between_members_as_percent_of_their_mean_size": 10.0}, "r²SCAN-D4 against ωB97M-V": {"on_each_member's_sign": {"agree": 2, "disagree": 0}, "on_each_pair's_order": {"agree": 1, "disagree": 0}, "mean_difference": -0.365, "mean_absolute_difference_as_percent_of_the_mean_size": 11.0, "mean_absolute_difference_in_changes_between_members_as_percent_of_their_mean_size": 3.3}, "B2GP-PLYP-D3(BJ) against ωB97M-V": {"on_each_member's_sign": {"agree": 2, "disagree": 0}, "on_each_pair's_order": {"agree": 1, "disagree": 0}, "mean_difference": 0.02, "mean_absolute_difference_as_percent_of_the_mean_size": 0.6, "mean_absolute_difference_in_changes_between_members_as_percent_of_their_mean_size": 6.7}}}, {"quantity": "the threshold at 0 K of dissociative ionisation, in eV", "methods_and_checks": ["A threshold is the least energy that an electron has to bring for the parts at rest, with no barrier or resonance calculated, and a negative one means that the step gives out energy. Single points in PySCF, in a triple-zeta basis with diffuse functions (quadruple zeta for CCSD(T)), on ωB97X-D3(BJ) structures, with a shared spin–orbit shift and, unless the value is vertical, zero-point energy. A member may never have been made. Each ion has the lowest form that any start reached. Other isomers weren't searched for, and may lie lower. The check that follows covers only the members that are marked as within it. On 16 measured thresholds of dissociative ionisation (of halomethanes, three hydrides and three carbonyls), ωB97M-V is off by a mean of 0.25 eV (2.1%), which passes the limit of 3% that was set beforehand, as do its trends."], "members": [{"member": "e⁻ + Y(iPr-fmd)3 → Y(iPr-fmd)2⁺ + iPr-fmd + 2 e⁻", "ωB97M-V": 9.34, "PBE0-D3(BJ)": 9.08, "r²SCAN-D4": 9.02, "B2GP-PLYP-D3(BJ)": 9.46}, {"member": "e⁻ + La(iPr-fmd)3 → La(iPr-fmd)2⁺ + iPr-fmd + 2 e⁻", "ωB97M-V": 9.03, "PBE0-D3(BJ)": 8.85, "r²SCAN-D4": 8.73, "B2GP-PLYP-D3(BJ)": 9.21}], "agreement": {"margin": 0.05, "all methods": {"on_each_member's_sign": {"agree": 2, "disagree": 0}, "on_each_pair's_order": {"agree": 1, "disagree": 0}}, "PBE0-D3(BJ) against ωB97M-V": {"on_each_member's_sign": {"agree": 2, "disagree": 0}, "on_each_pair's_order": {"agree": 1, "disagree": 0}, "mean_difference": -0.22, "mean_absolute_difference_as_percent_of_the_mean_size": 2.4, "mean_absolute_difference_in_changes_between_members_as_percent_of_their_mean_size": 25.8}, "r²SCAN-D4 against ωB97M-V": {"on_each_member's_sign": {"agree": 2, "disagree": 0}, "on_each_pair's_order": {"agree": 1, "disagree": 0}, "mean_difference": -0.31, "mean_absolute_difference_as_percent_of_the_mean_size": 3.4, "mean_absolute_difference_in_changes_between_members_as_percent_of_their_mean_size": 6.5}, "B2GP-PLYP-D3(BJ) against ωB97M-V": {"on_each_member's_sign": {"agree": 2, "disagree": 0}, "on_each_pair's_order": {"agree": 1, "disagree": 0}, "mean_difference": 0.15, "mean_absolute_difference_as_percent_of_the_mean_size": 1.6, "mean_absolute_difference_in_changes_between_members_as_percent_of_their_mean_size": 19.4}}}, {"quantity": "the threshold at 0 K of dissociative attachment, with the electron on what remains, in eV", "methods_and_checks": ["A threshold is the least energy that an electron has to bring for the parts at rest, with no barrier or resonance calculated, and a negative one means that the step gives out energy. Single points in PySCF, in a triple-zeta basis with diffuse functions (quadruple zeta for CCSD(T)), on ωB97X-D3(BJ) structures, with a shared spin–orbit shift and, unless the value is vertical, zero-point energy. A member may never have been made. Each ion has the lowest form that any start reached. Other isomers weren't searched for, and may lie lower. Thresholds of attachment aren't checked against measurements."], "members": [{"member": "e⁻ + Y(iPr-fmd)3 → Y(iPr-fmd)2⁻ + iPr-fmd", "note": "The methods disagree on the spin of Y(iPr-fmd)2⁻: the triplet is lower in r²SCAN-D4, by up to 0.10 eV. The relaxed Y(iPr-fmd)2⁻ is taken as the singlet in every method.", "ωB97M-V": 5.51, "PBE0-D3(BJ)": 5.33, "r²SCAN-D4": 5.22, "B2GP-PLYP-D3(BJ)": 5.69}, {"member": "e⁻ + La(iPr-fmd)3 → La(iPr-fmd)2⁻ + iPr-fmd", "ωB97M-V": 4.94, "PBE0-D3(BJ)": 4.79, "r²SCAN-D4": 4.61, "B2GP-PLYP-D3(BJ)": 5.08}], "agreement": {"margin": 0.05, "all methods": {"on_each_member's_sign": {"agree": 2, "disagree": 0}, "on_each_pair's_order": {"agree": 1, "disagree": 0}}, "PBE0-D3(BJ) against ωB97M-V": {"on_each_member's_sign": {"agree": 2, "disagree": 0}, "on_each_pair's_order": {"agree": 1, "disagree": 0}, "mean_difference": -0.165, "mean_absolute_difference_as_percent_of_the_mean_size": 3.2, "mean_absolute_difference_in_changes_between_members_as_percent_of_their_mean_size": 5.3}, "r²SCAN-D4 against ωB97M-V": {"on_each_member's_sign": {"agree": 2, "disagree": 0}, "on_each_pair's_order": {"agree": 1, "disagree": 0}, "mean_difference": -0.31, "mean_absolute_difference_as_percent_of_the_mean_size": 5.9, "mean_absolute_difference_in_changes_between_members_as_percent_of_their_mean_size": 7.0}, "B2GP-PLYP-D3(BJ) against ωB97M-V": {"on_each_member's_sign": {"agree": 2, "disagree": 0}, "on_each_pair's_order": {"agree": 1, "disagree": 0}, "mean_difference": 0.16, "mean_absolute_difference_as_percent_of_the_mean_size": 3.1, "mean_absolute_difference_in_changes_between_members_as_percent_of_their_mean_size": 7.0}}}]}